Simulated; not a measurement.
{"formula": "Sr3CaO4", "space_group": "Cmmm", "property": "point defect", "of": {"defect": "interstitial O"}, "method": {"name": "HSE06 supercell at one k-point, with the atoms held where r²SCAN left them after a search in PBEsol, and corrected for its size", "program": "VASP 6.6.1, with our DFT code for the band gap and the permittivities, and pydefect 0.10.1 for the correction"}, "notes": ["Charges from +2 to −2 were calculated, in a supercell of 48 atoms whose images lie 9.5 Å apart. There, at one mean-value k-point, away from Γ, VASP relaxed 15 defect structures with PBEsol, and then, with r²SCAN, the best at each charge that the defect held. A relaxation stops, often at its first step in the second functional, once it is predicted to gain under 4 meV more in the first or 8 meV in the second, and that gain is counted. One that runs out of steps may have up to 50 meV left. The size correction (after Kumagai and Oba) uses a static permittivity of 17.9 to 18.6 by axis.", "Each charge's spin was chosen at a k-point that splits degenerate levels, and in PBEsol unless another came close there, so a higher one may be the true one. Only its likeliest places were calculated, so a lower one may have been missed. Only the nearest neighbours are listed, so longer bonds may be left out.", "The remaining notes are on the crystal's structure and ground state.", "The gap in r²SCAN is typically 20 to 30% too narrow, by our tests."], "caution": "Some of these results are doubtful; see the notes after them.", "values": {"host_band_gap_eV": 4.81, "stable_charges": [0, -2], "transition_levels": [{"charges": "0/-2", "above_valence_band_eV": 3.08, "below_conduction_band_eV": 1.73}]}, "structure": {"cell": {"a": 7.181, "b": 10.146, "c": 3.587}, "sites": [["Sr", "2a", 0, 0, 0], ["Sr", "4f", 0.25, 0.25, 0.5], ["Ca", "2b", 0.5, 0, 0], ["O", "4h", 0.2589, 0, 0.5], ["O", "4i", 0, 0.2551, 0]], "relaxed_in": "r²SCAN", "starting_structure": "a calculated one from the Alexandria database"}, "ground_state": {"method": "r²SCAN", "program": "our DFT code", "energy_above_hull_meV_per_atom": 27, "magnetic_order": "none"}, "notes_on_the_results": {"notes": ["VASP then ran HSE06 on four of the defect's structures and on the perfect cell, with the atoms held. Those are the states that were stable in r²SCAN or might become so, and the hybrid hasn't tested any other charge. The valence-band top is the perfect cell's highest level, moved by r²SCAN's step from its k-point to the true top, and the gap of 4.8 eV is HSE06's by our DFT code.", "A carrier is widely spread in the hybrid. In so small a cell its exchange with itself and the size correction then make its level too deep, so that isn't settled.", "A charge of +1 isn't counted, since its last carriers are probably the band's own, which only so small a cell holds near the defect.", "As the Fermi level rises through the gap, the defect's charge seems to go from +1 to 0, then −2. (+1/0) isn't settled, and came out 0.03 eV above the valence-band top and 4.79 eV below the conduction-band bottom. (0/−2) lies 3.08 eV above the valence-band top and 1.73 eV below the conduction-band bottom. It takes more than one electron at once (negative U), and there the charge −1 lies 0.53 eV higher.", "Counting from the valence-band top, the study from r²SCAN's energies, in the same gap, has (0/−2) at 2.97 eV.", "At a charge of −2, it has 4 Sr at 2.17 to 2.26 Å and 2 O at 2.65 Å. At a charge of 0, it has 1 O at 1.48 Å, and one O atom has moved 0.7 Å away from it. At a charge of +1, with one unpaired electron, it has 1 O at 1.45 Å, and one O atom has moved 0.7 Å away from it.", "At a charge of 0, HSE06 leaves a force of 1.0 eV/Å, net of any in the perfect cell, on an atom, so that state might gain up to some tenths of an eV by relaxing. At a charge of +1 a carrier has a wide orbital, which in so small a cell gains up to 0.17 eV too much by exchange with itself, so it may be bound that much less.", "HSE06 often makes so wide a gap too narrow, by a few tenths of an eV or, in the widest, by over 2 eV, so levels may lie further from one edge or both than is given, and one just inside the true gap may be missed."], "on_the_method": {"known_error": "This sort of defect wasn't checked systematically, but donors' levels deeper than 0.1 eV were 0.3 eV from measured ones on average, and anion vacancies' 0.5 eV."}}, "run_times": {"this_property": ["Our DFT code, r²SCAN single point (8 atoms, 80 k-points): 5 s on 4 vCPUs (AMD EPYC).", "Our DFT code, HSE06 single point with band energies, 2 runs (8 atoms, 54 k-points, bands at 1 k-point): 17 to 18 s each on 16 vCPUs (AMD EPYC).", "Our DFT code, r²SCAN single point with band energies (8 atoms, 128 k-points, bands at 4 k-points): 6 s on 4 vCPUs (AMD EPYC).", "Our DFT code, r²SCAN DFPT Γ-point phonons, permittivity and Born charges with their ground state (8 atoms, 80 k-points, further k-points of its own for the field's response): 9 s on 16 vCPUs (AMD EPYC).", "pydefect, finite-size charge corrections, 16 runs: 2 s each on 4 vCPUs, summing to 32 s.", "Its runs, timed or not, include those on the perfect crystal, and the semilocal search for the defect's structures."]}}